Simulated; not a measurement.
{"formula": "Li3Cu4CrO8", "space_group": "C2/m", "property": "band gap", "method": {"name": "HSE06, without phonons or spin–orbit coupling", "program": "dft", "known_error": "In our tests HSE06 left no gap in two magnets that are measured to have one of about 1 eV or more."}, "notes": ["The calculation keeps the crystal's symmetry, so it could miss a gap that needs orbitals or charges to order, or atoms to pair.", "The remaining notes are on the crystal's structure and ground state.", "r²SCAN binds monovalent Cu in oxides too weakly against divalent Cu and the metal, by about 0.1 eV for each Cu atom in our test against measurement. So it makes Cu₂O unstable against CuO and Cu, though the real one is stable.", "r²SCAN+U can choose the wrong magnetic order, or give one to a crystal that really has none."], "caution": "The crystal's structure or ground state is in some doubt; see the notes after the results.", "structure": {"cell": {"a": 10.75, "b": 5.608, "c": 5.555, "beta": 119.31}, "sites": [["Li", "2a", 0, 0, 0], ["Li", "4f", 0.25, 0.25, 0.5], ["Cu", "2b", 0, 0.5, 0], ["Cu", "2c", 0, 0, 0.5], ["Cu", "4e", 0.25, 0.25, 0], ["Cr", "2d", 0, 0.5, 0.5], ["O", "4i", 0.2062, 0, 0.7401], ["O", "4i", 0.289, 0, 0.2571], ["O", "8j", 0.0265, 0.2644, 0.2669]], "relaxed_in": "r²SCAN+U (U = 1 eV on Cr)", "starting_structure": "a calculated one from the Alexandria database"}, "values": {"band_gap_eV": 0.0, "sizes_of_the_largest_moments_within_atomic_spheres_μB": {"Cr": 2.32, "Cu": 0.82}}, "ground_state": {"method": "r²SCAN+U", "program": "dft", "energy_above_hull_meV_per_atom": 59, "band_gap_eV": 0.0, "magnetic_order": "antiferromagnetic", "kind_of_order_is_decided_in_this_method": false}, "notes_on_the_results": {"notes": ["The remaining notes are on the crystal's structure and ground state.", "The magnetic order is undecided, since the lowest states are too close to rank with confidence.", "The crystal comes out as a metal with its U, which suits insulators: a U favours moments, and an order of charges or orbitals that would open a gap can be missed."]}, "run_times": {"this_property": ["HSE06 single point with band energies, 2 runs (32 atoms, 60 k-points, bands at 11 k-points, spin-polarised): 2.9 to 3.8 min each on 32 vCPUs (Intel Xeon).", "PBEsol+U single point, 6 runs (32 atoms, 8 k-points, spin-polarised): 8 to 24 s each on 4 vCPUs (Intel Xeon), summing to 1.7 min.", "PBEsol+U search for the lowest filling of the orbitals (32 atoms, 8 k-points, spin-polarised, light settings): 4.9 min on 4 vCPUs (Intel Xeon).", "Together these used 4.0 vCPU-hours."]}}